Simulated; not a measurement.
{"material": "amorphous SiO₂/largely crystalline HfO₂ with an oxide layer of 75% P and 25% Al", "family": "dipole layers between amorphous silica and largely crystalline hafnia", "design": {"dopant": "P", "codopant": "Al", "share": 25}, "added_cations_1e14_per_cm2": {"Al": 1.81, "P": 5.44}, "method": "Learned potentials made this structure. NEP89 quenched the two films, and PET-MAD relaxed them, and then, with every mass set to 25 u, melted the middle of the stack at 5000 K, held it at 3200 K for 4.5 ps, cooled it to 1400 K in 9 ps and then to 100 K, and relaxed it. r²SCAN at 500 eV (PAW, Γ point, dipole correction) then relaxed it for up to 12 steps, towards 0.12 eV/Å. Atoms tagged 0 stayed where the potentials put them, and those tagged 2 moved as one body. The undoped stacks' and crystalline oxides' values were calculated beforehand in the DFT code, with the same PAW files. A threshold shift is the vacuum step of a blank, which is the same stack with a layer of HfO₂, less this stack's. In trials with P alone, no chain of bonds joined the silica to the hafnia in 3 of 16 cells. The shift of such a cell is that of two separate faces with the oxide between them, and not of a bonded gate stack.", "check_against_measurements": "This method missed its check: for six elements, differences between mean shifts were 0.32 V off, where 0.25 was allowed and predicting no change gives 0.44. That supports a large change's direction, and not its size. The other quantities are unchecked. Measured with Al alone, in other stacks: +40 mV for each 10¹⁴/cm² (Suarez-Segovia et al., IEEE Electron Device Letters), and +0.12 V for 0.56 nm of its oxide (Zheng et al., IEEE Transactions on Electron Devices, 2022). No measured shift was compared for P.", "limits": "There is no silicon channel, gate metal or fixed charge, and the layer was put at the interface by hand. The potentials have no explicit long-range electrostatics. PET-MAD's energies favour large dipoles more than r²SCAN's do, so it probably exaggerates differences between layers. The slab's free faces can set its gap. The melt's height is fixed by an assumed volume for each oxide, which the added thickness mostly repeats.", "note": "This is one small glass. Its step scatters from glass to glass by 0.6 to 1.2 V, depending on the layer, so only the mean of many is a prediction. A state's shares are as the DFT code divides it among the atoms, and another division would give other shares.", "zero_of_the_shifts": "The blank only adds HfO₂ to HfO₂, which should shift nothing, yet its vacuum step lies 0.26 ± 0.05 V from that of the stack with no layer, for an unknown cause. So the zero of these shifts is unsure by about that much, and those from the blank were mostly more negative than the measured ones.", "threshold_shift_of_all_cells_V": {"mean": -0.291, "standard_error": 0.093, "cells": 126, "mean_from_the_stack_with_no_layer": -0.027}, "r2SCAN": {"vacuum_step_hafnia_less_silica_eV": 0.537, "slab_gap_eV": 3.422, "highest_filled_state_shares": {"O": 0.96, "Si": 0.0, "Hf": 0.04, "P": 0.0, "Al": 0.0}, "lowest_empty_state_shares": {"O": 0.69, "Si": 0.3, "Hf": 0.0, "P": 0.0, "Al": 0.0}, "threshold_shift_V": -2.54, "largest_force_left_eV_per_angstrom": 0.116, "dopants": {"Al": {"effective_coordination_number": 3.94, "oxygen_bond_angstrom": 1.744, "share_of_its_oxygens_on_Si": 0.12, "share_of_its_oxygens_on_Hf": 0.38}, "P": {"effective_coordination_number": 3.91, "oxygen_bond_angstrom": 1.529, "share_of_its_oxygens_on_Si": 0.23, "share_of_its_oxygens_on_Hf": 0.45}}, "Si_O_Si_bridges": 43, "oxygens_on_one_Si": 10, "O_O_bonds": 0}, "structure_from_the_learned_potentials": {"cell_angstrom": [10.5, 10.5, 31.0], "elements": "O O Si O Si Si Si O O O O Si O O O O O O O Si O Si O Si O Si Si O O Si O Si O O O O O Si O O Si O Si Si O O Si O O O O Si Si O O O Si O Si O O O O O O O O Si O Si Si O Hf O O Hf O Hf O O Hf O Hf O O O O O Hf Hf O O Hf O O O O Hf O O Hf O O O O O O O Hf Hf O O O O Hf O Hf O Hf Hf O O Hf Hf Hf O O Hf O O Hf O Hf O O O O Hf O Hf O O O O O P P P P O O O O O O O O O O O P Al O P O O O O Al O", "tags": "01110001101101101001010101101101101111000100010111111011000110001001110122111111122221211221121121211211112212212122222112221121222221112211212111111111111111111111111111", "positions_angstrom": [[1.367, 3.552, 9.41], [0.58, 4.023, 11.84], [6.766, 5.048, 9.948], [4.004, 4.487, 12.754], [2.68, 0.043, 7.614], [1.785, 3.06, 7.913], [7.221, 2.867, 6.298], [4.076, 8.265, 11.058], [8.998, 10.104, 11.241], [1.906, 1.447, 7.846], [6.785, 8.462, 11.554], [5.463, 7.517, 11.527], [5.672, 4.278, 9.002], [9.848, 9.539, 15.804], [4.994, 6.958, 12.976], [3.459, 10.0, 8.96], [2.559, 2.668, 13.944], [0.466, 3.497, 6.988], [2.461, 7.602, 8.94], [2.126, 2.126, 15.376], [6.526, 1.433, 5.897], [0.528, 8.257, 13.085], [8.234, 2.994, 7.65], [7.431, 9.846, 10.965], [9.153, 5.465, 6.92], [5.06, 5.441, 13.481], [7.67, 2.279, 14.902], [6.089, 9.77, 7.131], [6.618, 0.533, 11.692], [5.733, 0.755, 13.03], [8.081, 5.749, 9.239], [0.075, 10.269, 10.912], [0.462, 1.37, 10.816], [5.876, 3.805, 6.511], [0.905, 9.94, 19.454], [0.795, 9.552, 12.186], [5.883, 6.175, 10.721], [1.201, 2.86, 10.866], [10.291, 7.312, 8.234], [7.688, 7.738, 7.709], [4.943, 3.433, 7.822], [8.552, 6.564, 18.76], [8.811, 6.591, 8.041], [9.366, 3.856, 6.768], [3.839, 0.305, 6.467], [0.73, 6.807, 12.396], [5.399, 0.698, 6.863], [2.716, 2.598, 11.357], [9.059, 5.379, 12.701], [6.565, 4.948, 13.484], [1.466, 8.661, 14.364], [0.179, 5.281, 12.82], [7.823, 4.342, 12.669], [5.242, 8.067, 8.921], [7.361, 4.07, 11.13], [2.017, 1.459, 18.578], [3.756, 8.474, 9.492], [8.5, 3.417, 5.379], [6.584, 8.789, 8.298], [4.817, 2.02, 12.691], [0.708, 5.102, 14.324], [1.533, 9.385, 7.318], [3.312, 3.668, 7.611], [7.314, 9.8, 9.347], [6.605, 1.204, 14.339], [0.505, 9.265, 9.711], [5.182, 1.82, 8.054], [10.161, 0.635, 16.0], [8.217, 3.064, 13.582], [3.522, 2.935, 12.692], [1.046, 8.33, 8.497], [8.942, 1.492, 15.493], [8.476, 9.601, 24.087], [4.978, 0.537, 25.614], [5.639, 6.365, 19.468], [3.223, 8.737, 21.123], [1.472, 9.374, 21.925], [2.958, 3.301, 18.024], [8.986, 9.891, 19.544], [4.992, 9.03, 21.984], [0.004, 2.958, 21.478], [10.224, 5.469, 23.805], [1.472, 4.35, 24.091], [3.226, 0.213, 23.802], [3.224, 5.461, 23.796], [8.591, 7.406, 15.885], [10.226, 0.218, 23.794], [6.592, 5.74, 17.137], [0.696, 5.198, 16.328], [6.726, 6.937, 25.187], [1.474, 0.535, 25.615], [9.375, 4.926, 16.703], [3.806, 0.124, 17.77], [1.472, 2.978, 25.565], [2.866, 3.773, 19.923], [4.799, 4.389, 17.965], [4.971, 2.979, 25.569], [8.422, 5.278, 20.198], [3.224, 2.935, 23.609], [3.346, 1.708, 16.313], [6.533, 2.794, 21.54], [8.473, 5.789, 25.621], [2.911, 6.906, 20.603], [1.442, 4.401, 21.95], [0.14, 7.062, 20.516], [7.686, 1.173, 20.857], [10.225, 8.192, 23.608], [6.725, 8.19, 23.604], [6.81, 8.263, 21.494], [10.226, 6.939, 25.193], [4.975, 5.788, 25.61], [4.998, 4.068, 21.986], [10.226, 2.942, 23.607], [7.653, 6.527, 21.452], [3.226, 6.934, 25.184], [3.225, 8.187, 23.6], [10.227, 1.686, 25.189], [6.727, 0.218, 23.797], [6.726, 1.684, 25.192], [3.357, 2.706, 21.573], [4.943, 1.592, 21.308], [8.476, 0.536, 25.615], [1.475, 9.601, 24.086], [3.226, 1.684, 25.193], [10.261, 8.895, 20.968], [5.291, 10.11, 16.665], [8.475, 8.231, 25.56], [1.537, 5.559, 20.191], [4.974, 8.229, 25.558], [8.477, 2.977, 25.563], [4.975, 4.346, 24.09], [6.726, 5.465, 23.799], [8.476, 4.353, 24.092], [4.625, 1.929, 18.431], [0.973, 1.014, 15.157], [10.254, 4.423, 20.031], [1.478, 8.229, 25.559], [4.977, 9.6, 24.086], [7.054, 3.742, 19.606], [6.403, 2.685, 18.018], [1.477, 5.788, 25.616], [1.6, 1.787, 21.68], [6.72, 2.939, 23.612], [8.488, 9.229, 21.977], [4.349, 6.734, 17.307], [7.673, 0.146, 19.706], [0.634, 0.831, 18.941], [1.961, 8.286, 15.77], [4.584, 6.917, 15.784], [9.501, 8.233, 13.715], [7.601, 9.412, 14.748], [7.375, 0.989, 18.418], [2.352, 9.448, 16.616], [10.296, 1.751, 19.792], [4.619, 5.536, 15.095], [3.266, 7.528, 15.269], [5.039, 9.945, 13.638], [10.377, 0.814, 17.57], [1.064, 7.26, 16.405], [5.734, 7.782, 15.436], [8.832, 8.629, 15.058], [8.29, 6.209, 17.133], [6.598, 9.572, 19.897], [5.427, 5.81, 18.133], [6.965, 3.021, 16.145], [1.83, 5.116, 18.09], [8.478, 3.803, 21.9], [3.667, 9.577, 19.399], [5.874, 9.576, 15.145], [1.554, 3.336, 16.332]]}, "structure_after_r2SCAN": {"cell_angstrom": [10.5, 10.5, 31.0], "elements": "O O Si O Si Si Si O O O O Si O O O O O O O Si O Si O Si O Si Si O O Si O Si O O O O O Si O O Si O Si Si O O Si O O O O Si Si O O O Si O Si O O O O O O O O Si O Si Si O Hf O O Hf O Hf O O Hf O Hf O O O O O Hf Hf O O Hf O O O O Hf O O Hf O O O O O O O Hf Hf O O O O Hf O Hf O Hf Hf O O Hf Hf Hf O O Hf O O Hf O Hf O O O O Hf O Hf O O O O O P P P P O O O O O O O O O O O P Al O P O O O O Al O", "tags": "01110001101101101001010101101101101111000100010111111011000110001001110122111111122221211221121121211211112212212122222112221121222221112211212111111111111111111111111111", "positions_angstrom": [[1.367, 3.552, 9.41], [0.657, 3.952, 11.844], [6.783, 5.025, 9.964], [4.118, 4.292, 12.698], [2.68, 0.043, 7.614], [1.785, 3.06, 7.913], [7.221, 2.867, 6.298], [4.085, 8.256, 11.053], [9.031, 10.007, 11.254], [1.906, 1.447, 7.846], [6.804, 8.376, 11.524], [5.453, 7.465, 11.529], [5.672, 4.278, 9.002], [9.96, 9.368, 15.875], [4.941, 6.836, 12.93], [3.459, 10.0, 8.96], [2.604, 2.475, 13.897], [0.466, 3.497, 6.988], [2.461, 7.602, 8.94], [2.29, 1.91, 15.364], [6.526, 1.433, 5.897], [0.603, 8.166, 13.108], [8.234, 2.994, 7.65], [7.464, 9.771, 10.971], [9.153, 5.465, 6.92], [5.09, 5.32, 13.437], [7.798, 2.124, 14.917], [6.089, 9.77, 7.131], [6.678, 0.442, 11.725], [5.812, 0.598, 13.088], [8.081, 5.749, 9.239], [0.104, 10.218, 10.956], [0.485, 1.321, 10.829], [5.876, 3.805, 6.511], [1.103, 9.729, 19.392], [0.837, 9.478, 12.211], [5.866, 6.137, 10.696], [1.25, 2.803, 10.859], [10.291, 7.312, 8.234], [7.688, 7.738, 7.709], [4.943, 3.433, 7.822], [8.804, 6.095, 18.689], [8.811, 6.591, 8.041], [9.366, 3.856, 6.768], [3.839, 0.305, 6.467], [0.791, 6.737, 12.371], [5.399, 0.698, 6.863], [2.774, 2.5, 11.295], [9.162, 5.275, 12.766], [6.632, 4.944, 13.47], [1.575, 8.501, 14.379], [0.289, 5.206, 12.84], [7.89, 4.284, 12.7], [5.242, 8.067, 8.921], [7.418, 4.064, 11.139], [2.142, 1.256, 18.52], [3.756, 8.474, 9.492], [8.5, 3.417, 5.379], [6.584, 8.789, 8.298], [4.818, 1.782, 12.693], [0.926, 5.023, 14.293], [1.533, 9.385, 7.318], [3.312, 3.668, 7.611], [7.314, 9.8, 9.347], [6.688, 1.094, 14.358], [0.505, 9.265, 9.711], [5.182, 1.82, 8.054], [10.288, 0.472, 16.019], [8.236, 2.982, 13.594], [3.576, 2.758, 12.662], [1.046, 8.33, 8.497], [9.109, 1.308, 15.376], [8.776, 9.288, 24.143], [5.278, 0.223, 25.67], [5.85, 6.018, 19.408], [3.512, 8.416, 21.208], [1.751, 9.082, 21.934], [3.137, 3.073, 18.012], [9.206, 9.609, 19.529], [5.284, 8.752, 22.034], [0.293, 2.697, 21.545], [10.523, 5.156, 23.862], [1.771, 4.037, 24.147], [3.526, -0.1, 23.859], [3.524, 5.147, 23.852], [8.738, 7.214, 15.914], [10.526, -0.095, 23.851], [6.749, 5.528, 17.021], [0.88, 4.983, 16.313], [7.025, 6.623, 25.244], [1.773, 0.222, 25.672], [9.546, 4.653, 16.504], [3.888, -0.142, 17.847], [1.771, 2.664, 25.622], [3.117, 3.526, 19.904], [5.004, 4.101, 17.86], [5.27, 2.665, 25.625], [8.639, 4.917, 20.209], [3.523, 2.621, 23.665], [3.533, 1.494, 16.265], [6.798, 2.466, 21.609], [8.772, 5.476, 25.678], [3.204, 6.592, 20.664], [1.75, 4.125, 21.985], [0.426, 6.838, 20.457], [7.883, 0.836, 20.869], [10.524, 7.879, 23.665], [7.024, 7.877, 23.661], [7.108, 7.975, 21.572], [10.525, 6.626, 25.25], [5.274, 5.474, 25.667], [5.3, 3.78, 22.035], [10.526, 2.629, 23.664], [7.9, 6.23, 21.41], [3.525, 6.62, 25.24], [3.524, 7.873, 23.656], [10.526, 1.372, 25.245], [7.026, -0.096, 23.854], [7.025, 1.37, 25.249], [3.622, 2.487, 21.601], [5.174, 1.337, 21.292], [8.776, 0.222, 25.671], [1.774, 9.287, 24.143], [3.525, 1.37, 25.25], [10.547, 8.65, 20.948], [5.316, 9.774, 16.695], [8.774, 7.917, 25.617], [1.792, 5.303, 20.213], [5.274, 7.915, 25.614], [8.776, 2.664, 25.619], [5.274, 4.032, 24.146], [7.025, 5.152, 23.855], [8.775, 4.039, 24.149], [4.755, 1.646, 18.444], [1.123, 0.8, 15.194], [10.517, 4.158, 20.1], [1.777, 7.916, 25.616], [5.276, 9.286, 24.143], [7.255, 3.388, 19.638], [6.557, 2.35, 18.077], [1.777, 5.475, 25.673], [1.888, 1.528, 21.678], [7.02, 2.625, 23.668], [8.798, 8.932, 22.007], [4.502, 6.468, 17.293], [7.872, -0.186, 19.717], [0.772, 0.625, 18.935], [2.059, 8.123, 15.798], [4.69, 6.714, 15.78], [9.588, 8.132, 13.754], [7.7, 9.256, 14.863], [7.516, 0.648, 18.434], [2.378, 9.281, 16.672], [10.477, 1.496, 19.868], [4.603, 5.361, 15.035], [3.422, 7.462, 15.322], [5.188, 9.742, 13.668], [10.45, 0.7, 17.592], [1.199, 7.048, 16.392], [5.878, 7.505, 15.377], [8.94, 8.468, 15.132], [8.465, 5.891, 17.056], [6.841, 9.205, 19.918], [5.624, 5.518, 18.059], [7.158, 2.789, 16.23], [2.002, 4.879, 18.087], [8.74, 3.496, 21.933], [3.849, 9.291, 19.454], [5.957, 9.306, 15.188], [1.734, 3.142, 16.286]]}, "run_times": ["melt and quench of 2 cells with the learned potential PET-MAD, 64 runs (170 atoms): 2,314 to 6,516 s each on 4 vCPUs (AMD EPYC, Intel Xeon).", "r²SCAN relaxation, 128 runs (170 atoms): 113 to 1,440 s each on 16 vCPUs (AMD EPYC, Intel Xeon).", "HSE06 single point, 3 runs (170 atoms): 576 to 967 s each on 16 vCPUs (AMD EPYC, Intel Xeon)."]}